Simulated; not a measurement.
{"formula": "OsO2", "space_group": "Pa-3", "property": "Mössbauer parameters", "of": {"nucleus": "189Os"}, "method": {"name": "r²SCAN", "program": "dft", "known_error": "These runs use's own PAW data, which differ from the ground state's."}, "notes": ["The parameters are for atoms at rest. Velocities are for the γ ray of 36.2 keV. The coupling is eQVzz, for the ground level's tabulated quadrupole moment Q of +860 mb (Stone, IAEA, INDC(NDS)-0833, 2021).", "The isomer shift is against a source of ¹⁸⁹Ir, from the density at the nucleus by a straight line that is fitted to the measured shifts of 5 sites. So few sites, none of them in an alloy, make the known error itself unsure, and three of them are complex ions, which we calculated in salts of our own choice. We haven't compared this nucleus's calculated couplings with measured ones.", "Spin–orbit coupling is left out, which can move the gradients at and beside Os. In our tests it moved some heavy elements' by next to nothing, and Bi's in Bi₂Se₃ by over half.", "The remaining notes are on the crystal's structure and ground state.", "A real form can lie above another if it is made at high pressure or temperature. DFT can also misrank two forms, as r²SCAN puts rutile above anatase, and hcp Co above bcc."], "caution": "The crystal's structure or ground state is in some doubt; see the notes after the results.", "structure": {"cell": {"a": 4.879}, "sites": [["Os", "4a", 0, 0, 0], ["O", "8c", 0.3491, 0.3491, 0.3491]], "relaxed_in": "r²SCAN", "starting_structure": "a calculated one from the Materials Project"}, "values": {"sites": {"Os": {"isomer_shift_mm_per_s": 1.14, "quadrupole_coupling_mm_per_s": -6.62, "Vzz_1e21_V_per_m2": -9.29, "asymmetry": 0, "Vzz_axis": "along ⟨111⟩"}}}, "ground_state": {"method": "r²SCAN", "program": "dft", "energy_above_hull_meV_per_atom": 76, "magnetic_order": "none"}, "notes_on_the_results": {"notes": ["By Löwdin's projections in the DFT code, Os's d orbitals hold 6.14 electrons, and dxy + dx²−y² − (dxz + dyz)/2 − dz² is −0.49, with z along the axis of Vzz. These counts move charge from anions to cations, so they compare only between sites with like neighbours, and to about 0.03 electron. A positive imbalance makes Vzz more positive, but uneven p orbitals, which aren't counted, often outweigh it.", "The remaining notes are on the crystal's structure and ground state.", "The crystal lies 76 meV per atom above another structure of this formula, a measured one (COD 9007542) in space group P4_2/mnm."]}, "run_times": {"this_property": ["r²SCAN single point with electric field gradients (12 atoms, 1,458 k-points): 11 s on 4 vCPUs (Intel Xeon).", "r²SCAN single point with electric field gradients on a coarser k-mesh as a check (12 atoms, 686 k-points): 8 s on 4 vCPUs (Intel Xeon).", "r²SCAN single point (12 atoms, 686 k-points): 9 s on 4 vCPUs (AMD EPYC).", "Together these used 1.9 vCPU-minutes."]}}